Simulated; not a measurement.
{"formula": "K2GeF6", "space_group": "P6_3mc", "property": "surface energy and band edges", "of": {"face": "(1 0 -1 0)", "termination": "half a plane of K, with F at 0.18 Å beneath it as cut"}, "method": {"name": "r²SCAN on a slab, with HSE06 for the band edges that are marked so", "program": "dft", "known_error": "In our tests on ten faces, ionisation energies were on average 0.4 eV off in HSE06 and 0.8 in r²SCAN, and up to 1.1 and 1.7 too low (MgO), and seven faces' affinities 0.3 and 0.4 eV off on average, and up to 0.9 and 1.2; the surface energy is untested."}, "notes": ["The cut leaves half of one plane on each side, and a face that ends in a whole plane can have very different values.", "The cut breaks 30.3 K–F (2.80 to 3.05 Å) bonds per nm², for the two new faces together.", "The slab is bare and stoichiometric. A learned potential (PET-OMat) chose its cut and starting positions, from which r²SCAN relaxed it, with its middle held. A reconstruction may have been missed.", "The remaining notes are on the crystal's structure and ground state.", "The gap of a halide in r²SCAN is typically 25 to 35% too narrow, by our tests."], "caution": "Some of these results are doubtful; see the notes after them.", "structure": {"cell": {"a": 5.696, "c": 9.26}, "sites": [["K", "2a", 0, 0, 0], ["K", "2b", "1/3", "2/3", 0.2237], ["Ge", "2b", "1/3", "2/3", 0.8402], ["F", "6c", 0.1811, 0.8189, 0.7327], ["F", "6c", 0.4817, 0.5183, 0.9546]], "relaxed_in": "r²SCAN", "starting_structure": "a calculated one from the Materials Project", "slab": {"atoms": 90, "thickness_A": 24.7, "surface_cell": {"a": 5.7, "b": 9.26, "gamma": 90.0}}}, "values": {"surface_energy_J_per_m2": 0.28, "ionisation_energy_eV": 8.03, "electron_affinity_eV": 0.7, "ionisation_energy_hse06_eV": 9.19, "electron_affinity_hse06_eV": 0.39, "gap_at_face_eV": 7.33, "tensile_surface_stress_averaged_over_directions_N_per_m": -0.3, "outer_atoms_move_out_from_slab_middle_A": {"K": -0.34}}, "ground_state": {"method": "r²SCAN", "program": "dft", "energy_above_hull_meV_per_atom": 0, "magnetic_order": "none"}, "notes_on_the_results": {"notes": ["The gap is wider than any in our tests, so the band edges may be off by more than in those."]}, "run_times": {"this_property": ["The learned potential PET-OMat, first guess at the structure, which DFT may not use (18 atoms): 10 s on 4 vCPUs (AMD EPYC).", "The learned potential PET-OMat, screening and relaxations of candidate slabs, 5 runs (at most 128 atoms): from 82 s to 6.0 min (both of those: 1 face) on 16 vCPUs, summing to 18 min.", "r²SCAN single point, 11 runs: from 18 s (54 atoms, 16 k-points, cell with vacuum) to 34 min (180 atoms, 25 k-points, cell with vacuum) on 16 vCPUs (Intel Xeon), summing to 50 min.", "r²SCAN single point, 3 runs: from 26 s (18 atoms, 64 k-points) to 77 s (54 atoms, 6 k-points, cell with vacuum) on 4 vCPUs (Intel Xeon), summing to 2.3 min.", "r²SCAN single point, 5 runs: from 11 s (18 atoms, 81 k-points) to 1.9 min (54 atoms, 12 k-points, cell with vacuum) on 4 vCPUs, summing to 2.9 min.", "r²SCAN relaxation in a fixed cell (54 atoms, 6 k-points, cell with vacuum, 5 steps): 2.0 min on 4 vCPUs (Intel Xeon Platinum 8488C).", "r²SCAN relaxation in a fixed cell, 3 runs (cell with vacuum, 5 steps): from 67 s (108 atoms, 4 k-points) to 93 s (72 atoms, 4 k-points) on 16 vCPUs (Intel Xeon), summing to 3.9 min.", "r²SCAN single point with band energies, 2 runs (cell with vacuum): 2.1 min (90 atoms, 12 k-points, bands at 18 k-points) and 3.4 min (108 atoms, 9 k-points, bands at 12 k-points) on 16 vCPUs (Intel Xeon).", "r²SCAN single point with band energies, 2 runs (18 atoms, bands at 1 k-point): 10 s (48 k-points) and 11 s (32 k-points) on 4 vCPUs (Intel Xeon).", "HSE06 single point, 3 runs: from 19 s (18 atoms, 32 k-points) to 2.3 min (54 atoms, 6 k-points, cell with vacuum) on 16 vCPUs (Intel Xeon), summing to 4.7 min.", "Together these used 22 vCPU-hours.", "These runs were for 7 cuts of its faces together."]}}